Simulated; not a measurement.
{"formula": "ZnGa2TeO6", "space_group": "C2/c", "property": "electronic permittivity and Born charges", "method": {"name": "HSE06 perturbation theory, with the ions held, on the structure from r²SCAN", "program": "dft", "known_error": "In our tests of HSE06 on 19 crystals without moments, the electronic permittivity was typically 2% from the measured one, and at worst 35% too low."}, "notes": ["The indices and the reflectance, at normal incidence, hold well below the gap and above the vibrations, and the polarisability is by Clausius and Mossotti's relation. A single permittivity is a mean over directions, and the single index and the reflectance follow from the mean electronic permittivity. The principal indices are listed lowest first, and the birefringence is their spread.", "Tensors have x along a and y in the plane of a and b, and a Born tensor is that of the atom at its site's listed position, with a row for each direction of the field. An element's sites are numbered in the structure's order.", "The structure's stability wasn't tested in HSE06.", "The values leave out spin–orbit coupling.", "The remaining notes are on the crystal's structure and ground state.", "The gap in r²SCAN is typically 20 to 30% too narrow, by our tests."], "values": {"electronic_permittivity": 4.08, "refractive_index": 2.02, "principal_refractive_indices": [1.962, 2.018, 2.077], "birefringence": 0.115, "reflectance_below_the_gap": 0.114, "electronic_polarisability_Å3_per_formula_unit": 14.6, "electronic_permittivity_tensor": [[4.09, 0, -0.07], [0, 3.85, 0], [-0.07, 0, 4.29]], "born_charges_e": [{"site": "Zn", "mean": 2.36, "tensor": [[1.83, 0, -0.21], [0, 2.62, 0], [-0.42, 0, 2.61]]}, {"site": "Ga", "mean": 3.07, "tensor": [[3.34, -0.05, 0.19], [-0.3, 2.76, -0.11], [0.19, 0.37, 3.11]]}, {"site": "Te", "mean": 4.84, "tensor": [[4.5, 0, -0.25], [0, 4.16, 0], [0.01, 0, 5.85]]}, {"site": "O1", "mean": -2.21, "tensor": [[-2.67, 0.79, 0.03], [0.5, -2.23, -0.12], [0.11, -0.43, -1.75]]}, {"site": "O2", "mean": -2.19, "tensor": [[-1.63, -0.18, -0.65], [-0.35, -1.8, -0.07], [-0.64, 0.24, -3.13]]}, {"site": "O3", "mean": -2.27, "tensor": [[-2.21, -0.28, 0.66], [-0.31, -2.12, -0.09], [0.55, -0.04, -2.46]]}]}, "structure": {"cell": {"a": 10.358, "b": 8.612, "c": 5.555, "beta": 103.03}, "sites": [["Zn", "4e", 0, 0.0953, 0.25], ["Ga", "8f", 0.211, 0.4021, 0.2617], ["Te", "4e", 0, 0.7188, 0.25], ["O", "8f", 0.1011, 0.1081, 0.6454], ["O", "8f", 0.1172, 0.235, 0.1015], ["O", "8f", 0.1638, 0.4317, 0.5545]], "relaxed_in": "r²SCAN", "starting_structure": "a calculated one from the Alexandria database"}, "ground_state": {"method": "r²SCAN", "program": "dft", "energy_above_hull_meV_per_atom": 72, "magnetic_order": "none"}, "run_times": {"this_property": ["HSE06 single point (20 atoms, 12 k-points): 17 s on 16 vCPUs (Intel Xeon).", "HSE06 DFPT permittivity and Born charges with their ground state (20 atoms, 12 k-points, further k-points of its own for the field's response): 43 s on 16 vCPUs (AMD EPYC).", "Together these used 16 vCPU-minutes."]}}